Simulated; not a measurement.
{"formula": "NaTlOsCl6", "space_group": "C2", "property": "effective masses", "method": {"name": "r²SCAN+rVV10 without spin–orbit coupling or phonons, as the bare bands' conductivity masses, averaged over each edge's carriers at 300 K", "program": "The DFT code and BoltzTraP2 26.3.1"}, "notes": ["A carrier's mass is the harmonic mean over directions.", "The distance to the next band is the least at one k-point, among the states within 0.1 eV of the edge.", "Spin–orbit coupling on its heavy atoms can change the masses markedly.", "The moments are held in their order, which a real crystal may have lost at 300 K. Another order, even of nearly the same energy, can halve or double a heavy mass.", "The remaining notes are on the crystal's structure and ground state.", "Without a U, the gap in r²SCAN+rVV10 of a compound with moments on an open d shell can be several times too narrow.", "The magnetic orders were compared without spin–orbit coupling, which is strong on Os, and can change which is lowest.", "r²SCAN+rVV10 can choose the wrong magnetic order, or give one to a crystal that really has none."], "caution": "Some of these results are doubtful; see the notes after them.", "structure": {"cell": {"a": 6.997, "b": 11.164, "c": 6.452, "beta": 91.85}, "sites": [["Na", "2a", 0, 0, 0], ["Tl", "2b", 0, 0.3127, 0.5], ["Os", "2a", 0, 0.6489, 0], ["Cl", "4c", 0.1437, 0.7995, 0.2018], ["Cl", "4c", 0.1597, 0.5054, 0.2039], ["Cl", "4c", 0.2453, 0.1417, 0.2292]], "relaxed_in": "r²SCAN+rVV10", "starting_structure": "a calculated one from the Alexandria database"}, "values": {"electron_mass_mₑ": 11, "electron_masses_by_direction_mₑ": {"at 21° from [10−1]": 9.0, "at 17° from [101]": 11, "along b": 12}, "electron_density_of_states_mass_mₑ": 7.1, "effective_density_of_conduction_states_at_300_K_per_cm3": 4.8e+20, "distance_to_the_next_conduction_band_of_its_spin_eV": 0.01, "hole_mass_mₑ": 4.3, "hole_masses_by_direction_mₑ": {"at 7° from the normal to the bc plane": 2.3, "at 7° from c": 7.2, "along b": 8.5}, "hole_density_of_states_mass_mₑ": 3.7, "effective_density_of_valence_states_at_300_K_per_cm3": 1.8e+20, "distance_to_the_next_valence_band_of_its_spin_eV": 0.44}, "ground_state": {"method": "r²SCAN+rVV10", "program": "dft", "energy_above_hull_meV_per_atom": 74, "magnetic_order": "antiferromagnetic"}, "notes_on_the_results": {"notes": ["The gap of these bands, 0.36 eV, is well under HSE06's, 1.47, so their edges may be other states than the real ones, or have other shapes.", "The magnetic cell is twice as large as the crystal's primitive cell. That folds the bands, so the next band can be the same one, brought from another wavevector.", "The remaining notes are on the crystal's structure and ground state.", "The crystal's relaxation began in space group P312 with 9 atoms in the primitive cell, and didn't keep that symmetry."], "on_the_method": {"known_error": "We have no test on magnets or on bands as narrow as its electrons' and holes', whose masses depend strongly on the functional, and whose real carriers often hop as small polarons."}}, "run_times": {"this_property": ["r²SCAN+rVV10 single point with band energies, 4 runs (18 atoms, 105 k-points, spin-polarised): from 21 s (bands at 39 k-points) to 2.3 min (bands at 238 k-points) on 16 vCPUs (AMD EPYC), summing to 5.4 min.", "BoltzTraP2, band interpolation and Boltzmann transport (18 atoms, 8 bands, 237 irreducible k-points): 3 s on 4 vCPUs (Intel Xeon).", "Together these used 87 vCPU-minutes."]}}